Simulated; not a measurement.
{"formula": "Ga2O3", "space_group": "R-3c", "property": "a dopant's or impurity's charge states, levels and formation energy", "of": {"defect": "Pd on Ga's site"}, "series": ["Guests on Ga's site in Ga2O3 (R-3c)", "Pd on Ga's site in different crystals"], "results": {"r²SCAN": {"method": {"name": "r²SCAN supercell at one k-point, searched from several starting structures in PBEsol, corrected for its size, and set against HSE06's band edges", "program": "VASP 6.6.1 for the supercells and the alignment of the band edges, and our DFT code for the host's permittivities, gap in HSE06 and competing phases, with our own scripts for the search, the relaxations and the size correction", "known_error": "As it's run here, against 33 measured levels of 4d and 5d metals on a site (21 in Si or Ge), this method was 0.18 eV off on average, or 14% of the gap (35% at worst), and mostly too high, where guessing mid-gap is 26% off. Any that it didn't find in the gap (5) count as at its edge. That passed our mark. The tests of the method as it's run here weren't blind: the calculation, and our rules for which values count, were refined after results on those cases had been seen, though nothing was fitted to them. Formation energies were checked only for 8 interstitial 3d metals in Si, and were 0.43 eV (16%) from measured ones on average, and mostly too low.", "formation_energies": "They are VASP's, all lowered by 0.01 eV, which is our DFT code's difference from it on single points at a charge of +1, each with its own elements. That is because VASP's PAW files here are lighter."}, "values": {"host_band_gap_in_HSE06_eV": 4.64, "stable_charges": [1, 0, -1], "further_charges_may_be_stable": true, "transition_levels": [{"charges": "+1/0", "above_valence_band_eV": 2.97, "below_conduction_band_eV": 1.67}, {"charges": "0/-1", "above_valence_band_eV": 3.47, "below_conduction_band_eV": 1.17}], "formation_energy_with_fermi_level_at_valence_band_top_eV": {"+1": -1.47, "0": 1.5, "-1": 4.96, "-2": 10.4}, "formation_energy_with_fermi_level_in_mid_gap_eV": 0.85, "growth_for_these_energies": {"favours_the_defect": "most", "chemical_potentials_from_elements_at_0_K_eV": {"Pd": -0.08, "Ga": -3.53}, "in_equilibrium_with": ["O₂ gas at 1000 K and 1 bar", "solid PdO from the Materials Project"]}, "unpaired_electrons": {"+1": 0, "0": 1, "-1": 2}, "capture_of_a_carrier": {"charge_before": 0, "captures": "hole", "zero_phonon_line_eV": 2.97, "relaxation_energy_eV": 1.06, "mean_phonon_energy_meV": 61, "huang_rhys_factor": 17.3, "classical_barrier_to_nonradiative_capture_eV": 0.85, "emission_peak_if_radiative_eV": 1.9, "emission_width_at_300_K_eV": 0.66}}, "bader_charges": {"method": "Bader's partition of r²SCAN's density in our DFT code, on VASP's structures and spins, in units of e. They are usually much smaller than formal charges.", "by_the_cell's_charge": {"+2": {"guest": 1.59, "atom_that_it_replaces": 2.01, "nearest_neighbours": [{"element": "O", "count": 6, "mean_charge": -1.11, "in_the_perfect_crystal": -1.34}]}, "+1": {"guest": 1.51, "atom_that_it_replaces": 2.01, "nearest_neighbours": [{"element": "O", "count": 6, "mean_charge": -1.16, "in_the_perfect_crystal": -1.34}]}, "0": {"guest": 1.28, "atom_that_it_replaces": 2.01, "nearest_neighbours": [{"element": "O", "count": 6, "mean_charge": -1.23, "in_the_perfect_crystal": -1.34}]}, "−1": {"guest": 1.03, "atom_that_it_replaces": 2.01, "nearest_neighbours": [{"element": "O", "count": 6, "mean_charge": -1.29, "in_the_perfect_crystal": -1.34}]}}}, "second_code": {"method": "Our DFT code repeated the stable states in r²SCAN as single points on VASP's structures and spins, with its own PAW files and its own energies of the elements. It then searched each for a lower electronic state, with the spin free and the atoms held. The structures, the band edges, any change in a larger supercell and any hydrogen-like estimate are taken from the first calculation, so those aren't checked.", "levels_above_valence_band": {"(+1/0)": {"VASP_eV": 2.97, "dft_eV": 2.95, "difference_as_percent_of_the_gap": -0.3}, "(0/−1)": {"VASP_eV": 3.47, "dft_eV": 3.41, "difference_as_percent_of_the_gap": -1.3}}, "formation_energy_from_the_elements_in_mid_gap": {"VASP_eV": 4.3, "dft_eV": 4.29, "difference_as_percent": -0.3}, "search_by_charge": {"+2": "It found no state more than 0.05 eV lower.", "+1": "It found no state more than 0.05 eV lower.", "0": "It found no state more than 0.05 eV lower.", "−1": "It found no state more than 0.05 eV lower."}}, "g0w0": {"method": "Our DFT code ran G₀W₀ from r²SCAN, without spin–orbit coupling, on the host's own cell, with a k-mesh of 3×3×3, and on the defect's closed shells, with the supercell's 80 sites and one k-point. A closed shell's quasiparticle gives the level with the atoms held, and our own code corrects that for the cell's size, taking its charge as a point. VASP's energy of the relaxation that follows is added where an electron leaves, and subtracted where one arrives. A level that takes several electrons at once is the mean of its steps. These levels weren't converged in the cell's size or checked against measurements, and a d or f level can depend strongly on the functional from which G₀W₀ starts.", "host's_gap_eV": 5.32, "levels": {"(+1/0)": {"r²SCAN's_level_as_percent_of_HSE06's_gap": 64, "G₀W₀'s_level_above_its_valence_band_eV": 3.01, "as_percent_of_its_gap": 57, "steps": [{"from_charge": 1, "to_charge": 0, "G₀W₀'s_level_with_the_atoms_held_eV": 4.14, "r²SCAN's_relaxation_energy_eV": 1.13}]}}}}, "HSE06": {"method": {"name": "HSE06 supercell at one k-point, with the atoms relaxed from where r²SCAN left them after a search in PBEsol, and corrected for its size", "program": "Our DFT code, after the semilocal runs in VASP 6.6.1, with our own scripts for the search, the relaxations and the size correction", "known_error": "As it's run here, against 33 measured levels of 4d and 5d metals on a site (21 in Si or Ge), this method was 0.12 eV off on average, or 10% of the gap (32% at worst), and mostly too high, where guessing mid-gap is 26% off. Any that it didn't find in the gap (6) count as at its edge. That passed our mark. The tests of the method as it's run here weren't blind: the calculation, and our rules for which values count, were refined after results on those cases had been seen, though nothing was fitted to them."}, "values": {"host_band_gap_eV": 4.64, "stable_charges": null, "transition_levels": [{"charges": "+2/+1", "above_valence_band_eV": null, "below_conduction_band_eV": null}, {"charges": "+1/0", "above_valence_band_eV": 2.72, "below_conduction_band_eV": 1.92}, {"charges": "0/-1", "above_valence_band_eV": 3.2, "below_conduction_band_eV": 1.44}], "capture_of_a_carrier": {"charge_before": 0, "captures": "hole", "zero_phonon_line_eV": 2.72, "relaxation_energy_eV": 1.16, "mean_phonon_energy_meV": 63, "huang_rhys_factor": 18.6, "classical_barrier_to_nonradiative_capture_eV": 0.52, "emission_peak_if_radiative_eV": 1.55, "emission_width_at_300_K_eV": 0.7}}}, "DD-RSH-CAM": {"method": {"name": "DD-RSH-CAM supercell at one k-point, with the atoms relaxed from where r²SCAN left them after a search in PBEsol, and corrected for its size", "program": "Our DFT code, after the semilocal runs in VASP 6.6.1, with our own scripts for the search, the relaxations and the size correction", "known_error": "As it's run here, against 31 measured levels of 4d and 5d metals on a site (21 in Si or Ge), this method was 0.17 eV off on average, or 13% of the gap (32% at worst), and mostly too high, where guessing mid-gap is 25% off. Any that it didn't find in the gap (6) count as at its edge. That passed our mark. It gave no value for 2 more. The tests of the method as it's run here weren't blind: the calculation, and our rules for which values count, were refined after results on those cases had been seen, though nothing was fitted to them."}, "values": {"host_band_gap_eV": 5.89, "stable_charges": null, "transition_levels": [{"charges": "+2/+1", "above_valence_band_eV": null, "below_conduction_band_eV": null}, {"charges": "+1/0", "above_valence_band_eV": 3.25, "below_conduction_band_eV": 2.64}, {"charges": "0/-1", "above_valence_band_eV": 3.59, "below_conduction_band_eV": 2.3}], "capture_of_a_carrier": {"charge_before": 0, "captures": "hole", "zero_phonon_line_eV": 3.25, "relaxation_energy_eV": 1.28, "mean_phonon_energy_meV": 65, "huang_rhys_factor": 19.8, "classical_barrier_to_nonradiative_capture_eV": 0.76, "emission_peak_if_radiative_eV": 1.98, "emission_width_at_300_K_eV": 0.73}}}}, "agreement": "This defect has no settled list of stable charges in HSE06 or DD-RSH-CAM, so the functionals aren't compared on those, or on whether it has donor or acceptor levels. Of the levels that can be compared, (0/−1) differs most: r²SCAN, HSE06 and DD-RSH-CAM put it 75%, 69% and 61% of the way up their gaps, and differ by 14% of the gap. Levels that aren't settled in HSE06 and DD-RSH-CAM are left out of this comparison, and may differ more. These results aren't independent: the hybrids start from r²SCAN's structures and spins, or from each other's, and try no other charge, and r²SCAN takes HSE06's band edges.", "formation_energy_from_the_elements_in_mid_gap": {"about": "The guest comes from its element at 0 K, and any atom that it replaces returns to its own, so no compound limits their chemical potentials. The Fermi level is in the middle of HSE06's gap, and each method has its own lowest charge there. The elements have r²SCAN's structures and magnetic orders in each method, but for weak moments and moves worth under 0.05 eV, and any change that r²SCAN found in a larger supercell is added in each. Unless it's noted otherwise, the r²SCAN and rev-vdW-DF2 values are VASP's, shifted by our DFT code's difference from it on single points in r²SCAN. The HSE06 value comes from the same code and supercells as its levels, with no dispersion forces. The rev-vdW-DF2 value comes from single points in VASP on r²SCAN's structures and spins, at each charge within 0.5 eV of the lowest in r²SCAN. HSE06's and rev-vdW-DF2's formation energies haven't been checked against measurements.", "r²SCAN": {"program": "VASP, shifted towards our DFT code", "charge": 1, "energy_eV": 4.29}, "HSE06": {"no_value": "It isn't settled in this method."}, "rev-vdW-DF2": {"program": "VASP, shifted towards our DFT code", "charge": 1, "energy_eV": 4.05}, "agreement": {"on_the_sign": "they agree", "spread_eV": 0.24, "spread_as_percent_of_the_mean_size": 6}}, "explaining_quantities": {"about": "These are for the first supercell, and the charges that came out stable, except those whose energy is only an estimate. Each functional relaxes from the last one's structure, and stops once it's predicted to gain under 8 meV more (16 in r²SCAN, after its first step), so distances may be a few hundredths of an Å off its own minimum, or still the last one's. One k-point can split bonds that should be equal, by as much as 6% for a soft centre in a narrow gap, and so a splitting of that size doesn't show a real distortion. A guest's move off its site may be false too. Orbitals are Kohn–Sham ones at the supercell's one k-point, which misses the band edges, and count from that functional's own valence-band top with no correction for the cell's charge, so they aren't transition levels. The nearest atoms needn't all be bonded.", "host_band_edges_on_r²SCAN's_structure_with_the_mean_potentials_aligned": {"r²SCAN": {"valence_band_top_eV": 0.0, "conduction_band_bottom_eV": 3.54}, "HSE06": {"valence_band_top_eV": -0.8, "conduction_band_bottom_eV": 3.83}}, "host_static_permittivity_in_r²SCAN_principal_values": [12.3, 12.3, 18.1], "r²SCAN": {"moments_and_shares": "within VASP's atomic spheres", "nearest_atoms_of_the_replaced_atom_Å": {"O": [1.93, 1.93, 1.93, 2.07, 2.07, 2.07]}, "by_charge": {"+2": {"is_settled": false, "nearest_atoms_Å": {"O": [1.98, 1.98, 1.98, 1.99, 2.0, 2.0]}, "guest_off_its_site_Å": 0.15, "largest_move_of_a_host_atom_Å": 0.13, "the_cell's_moment_μB": 1, "moment_on_the_guest_μB": 0.17, "highest_filled_orbital": {"eV": -0.09, "percent_on_the_guest": 12}, "lowest_empty_orbital": {"eV": 0.0, "percent_on_the_guest": 20}}, "+1": {"nearest_atoms_Å": {"O": [2.0, 2.0, 2.0, 2.01, 2.01, 2.01]}, "guest_off_its_site_Å": 0.16, "largest_move_of_a_host_atom_Å": 0.11, "the_cell's_moment_μB": 0, "highest_filled_orbital": {"eV": -0.03, "percent_on_the_guest": 21}, "lowest_empty_orbital": {"eV": 2.6, "percent_on_the_guest": 52}}, "0": {"nearest_atoms_Å": {"O": [2.02, 2.03, 2.04, 2.06, 2.15, 2.19]}, "guest_off_its_site_Å": 0.09, "largest_move_of_a_host_atom_Å": 0.19, "the_cell's_moment_μB": 1, "moment_on_the_guest_μB": 0.61, "highest_filled_orbital": {"eV": 2.02, "percent_on_the_guest": 52}, "lowest_empty_orbital": {"eV": 2.8, "percent_on_the_guest": 56}}, "-1": {"nearest_atoms_Å": {"O": [2.12, 2.12, 2.12, 2.22, 2.22, 2.22]}, "guest_off_its_site_Å": 0.01, "largest_move_of_a_host_atom_Å": 0.2, "the_cell's_moment_μB": 2, "moment_on_the_guest_μB": 1.35, "highest_filled_orbital": {"eV": 2.22, "percent_on_the_guest": 55}, "lowest_empty_orbital": {"eV": 4.15, "percent_on_the_guest": 70}}}}, "HSE06": {"moments_and_shares": "Hirshfeld's and Voronoi's, in our DFT code", "nearest_atoms_of_the_replaced_atom_Å": {"O": [1.93, 1.93, 1.93, 2.07, 2.07, 2.07]}, "by_charge": {"+2": {"is_settled": false, "nearest_atoms_Å": {"O": [1.92, 1.95, 1.97, 1.98, 1.98, 1.98]}, "guest_off_its_site_Å": 0.18, "largest_move_of_a_host_atom_Å": 0.18, "the_cell's_moment_μB": 1, "moment_on_the_guest_μB": 0.13, "highest_filled_orbital": {"eV": -0.14, "percent_on_the_guest": 4}, "lowest_empty_orbital": {"eV": 1.38, "percent_on_the_guest": 12}}, "+1": {"is_settled": false, "nearest_atoms_Å": {"O": [1.97, 1.98, 1.98, 1.99, 1.99, 1.99]}, "guest_off_its_site_Å": 0.16, "largest_move_of_a_host_atom_Å": 0.12, "the_cell's_moment_μB": 0, "highest_filled_orbital": {"eV": -0.1, "percent_on_the_guest": 9}, "lowest_empty_orbital": {"eV": 4.03, "percent_on_the_guest": 47}}, "0": {"is_settled": false, "nearest_atoms_Å": {"O": [1.99, 2.01, 2.02, 2.03, 2.13, 2.18]}, "guest_off_its_site_Å": 0.09, "largest_move_of_a_host_atom_Å": 0.18, "the_cell's_moment_μB": 1, "moment_on_the_guest_μB": 0.62, "highest_filled_orbital": {"eV": 1.84, "percent_on_the_guest": 41}, "lowest_empty_orbital": {"eV": 4.27, "percent_on_the_guest": 52}}, "-1": {"is_settled": false, "nearest_atoms_Å": {"O": [2.1, 2.11, 2.11, 2.2, 2.21, 2.2]}, "guest_off_its_site_Å": 0.0, "largest_move_of_a_host_atom_Å": 0.18, "the_cell's_moment_μB": 2, "moment_on_the_guest_μB": 1.38, "highest_filled_orbital": {"eV": 2.08, "percent_on_the_guest": 45}, "lowest_empty_orbital": {"eV": 5.64, "percent_on_the_guest": 59}}}}, "DD-RSH-CAM": {"moments_and_shares": "Hirshfeld's and Voronoi's, in our DFT code", "nearest_atoms_of_the_replaced_atom_Å": {"O": [1.93, 1.93, 1.93, 2.07, 2.07, 2.07]}, "by_charge": {"+3": {"is_settled": false, "nearest_atoms_Å": {"O": [1.91, 1.94, 1.95, 1.97, 1.98, 1.99]}, "guest_off_its_site_Å": 0.26, "largest_move_of_a_host_atom_Å": 0.84, "the_cell's_moment_μB": 0, "highest_filled_orbital": {"eV": -0.15, "percent_on_the_guest": 2}, "lowest_empty_orbital": {"eV": 4.96, "percent_on_the_guest": 46}}, "+2": {"is_settled": false, "nearest_atoms_Å": {"O": [1.93, 1.94, 1.96, 1.97, 1.98, 1.98]}, "guest_off_its_site_Å": 0.2, "largest_move_of_a_host_atom_Å": 0.21, "the_cell's_moment_μB": 1, "moment_on_the_guest_μB": 0.05, "highest_filled_orbital": {"eV": -0.16, "percent_on_the_guest": 2}, "lowest_empty_orbital": {"eV": 3.65, "percent_on_the_guest": 5}}, "+1": {"is_settled": false, "nearest_atoms_Å": {"O": [1.98, 1.98, 1.98, 1.98, 1.99, 1.99]}, "guest_off_its_site_Å": 0.15, "largest_move_of_a_host_atom_Å": 0.13, "the_cell's_moment_μB": 0, "highest_filled_orbital": {"eV": -0.15, "percent_on_the_guest": 2}, "lowest_empty_orbital": {"eV": 5.47, "percent_on_the_guest": 48}}, "0": {"is_settled": false, "nearest_atoms_Å": {"O": [2.0, 2.01, 2.01, 2.02, 2.15, 2.17]}, "guest_off_its_site_Å": 0.1, "largest_move_of_a_host_atom_Å": 0.18, "the_cell's_moment_μB": 1, "moment_on_the_guest_μB": 0.67, "highest_filled_orbital": {"eV": 1.53, "percent_on_the_guest": 35}, "lowest_empty_orbital": {"eV": 5.68, "percent_on_the_guest": 52}}, "-1": {"is_settled": false, "nearest_atoms_Å": {"O": [2.12, 2.12, 2.12, 2.2, 2.2, 2.2]}, "guest_off_its_site_Å": 0.01, "largest_move_of_a_host_atom_Å": 0.2, "the_cell's_moment_μB": 2, "moment_on_the_guest_μB": 1.46, "highest_filled_orbital": {"eV": 1.62, "percent_on_the_guest": 36}, "lowest_empty_orbital": {"eV": 7.24, "percent_on_the_guest": 8}}}}}, "structure": {"host": {"relaxed_in": "r²SCAN", "relaxed_by": "our DFT code", "cell": {"a": 4.986, "c": 13.444}, "sites": [["Ga", "12c", 0, 0, 0.1446], ["O", "18e", 0.3036, 0, 0.25]], "starting_structure": "a measured one from the Crystallography Open Database"}, "defect_in_r²SCAN": {"supercell_vectors_Å": [[-4.986, -8.635, 0.0], [-9.971, 0.0, 0.0], [-4.986, -2.878, -8.962]], "the_16_nearest_atoms_from_the_guest_by_charge_Å": {"+2, not settled": [["O", 0.94, 1.44, -0.97], ["O", -1.72, 0.1, -0.97], ["O", 0.78, -1.55, -0.96], ["O", 1.53, 0.03, 1.28], ["O", -0.73, -1.34, 1.29], ["O", -0.79, 1.31, 1.29], ["Ga", 0.0, 0.0, 2.82], ["Ga", 0.0, -2.94, 0.43], ["Ga", -2.55, 1.48, 0.44], ["Ga", 2.56, 1.47, 0.43], ["O", -1.5, -2.88, -0.97], ["O", -1.75, 2.74, -0.97], ["O", 3.24, 0.15, -0.97], ["Ga", 2.53, -1.43, -1.81], ["Ga", -2.5, -1.48, -1.82], ["Ga", -0.03, 2.91, -1.82]], "+1": [["O", 1.53, 0.02, 1.29], ["O", -0.79, 1.32, 1.28], ["O", -0.75, -1.34, 1.28], ["O", 0.98, 1.46, -0.97], ["O", 0.77, -1.58, -0.97], ["O", -1.75, 0.12, -0.97], ["Ga", 0.0, 0.0, 2.78], ["Ga", 2.53, 1.47, 0.42], ["Ga", 0.01, -2.93, 0.42], ["Ga", -2.54, 1.46, 0.42], ["O", 3.24, 0.14, -0.98], ["O", -1.5, -2.88, -0.98], ["O", -1.74, 2.74, -0.98], ["Ga", 2.51, -1.43, -1.81], ["Ga", -0.02, 2.89, -1.81], ["Ga", -2.5, -1.46, -1.81]], "0": [["O", 0.78, -1.61, -0.93], ["O", 1.02, 1.49, -0.93], ["O", -0.79, 1.33, 1.33], ["O", -0.75, -1.35, 1.36], ["O", -1.92, 0.16, -0.96], ["O", 1.62, 0.05, 1.48], ["Ga", 0.02, 0.0, 2.78], ["Ga", 2.5, 1.45, 0.51], ["Ga", 0.01, -2.91, 0.49], ["Ga", -2.53, 1.45, 0.47], ["O", 3.24, 0.13, -0.9], ["O", -1.52, -2.87, -0.91], ["Ga", -0.02, 2.89, -1.74], ["Ga", 2.5, -1.43, -1.75], ["Ga", -2.53, -1.44, -1.75], ["O", -1.75, 2.76, -0.92]], "-1": [["O", -1.92, 0.16, -0.88], ["O", 0.83, -1.74, -0.88], ["O", 1.1, 1.59, -0.88], ["O", 1.61, 0.04, 1.53], ["O", -0.84, 1.38, 1.53], ["O", -0.77, -1.41, 1.53], ["Ga", 0.0, 0.0, 2.8], ["Ga", 0.01, -2.87, 0.58], ["Ga", -2.49, 1.43, 0.58], ["Ga", 2.48, 1.45, 0.58], ["Ga", -2.51, -1.45, -1.65], ["Ga", 2.51, -1.45, -1.65], ["Ga", 0.0, 2.9, -1.65], ["O", -1.52, -2.87, -0.82], ["O", 3.25, 0.13, -0.82], ["O", -1.73, 2.76, -0.82]]}}}, "notes": {"on all the methods": ["Charges from +3 to −3 were calculated, in a supercell of 80 atoms whose images lie 10.0 Å apart. There, at one mean-value k-point, away from Γ, VASP relaxed 65 defect structures with PBEsol, and then, with r²SCAN, the best at each charge that the defect held. A relaxation stops, often at its first step in the second functional, once it is predicted to gain under 4 meV more in the first or 8 meV in the second (16 after its first step), and that gain is counted. One that runs out of steps may have up to 50 meV left. The size correction (after Kumagai and Oba) uses a static permittivity of 12.3 to 18.1 by axis. Of the structures in PBEsol, 24 began from random distortions, at charges of +2, +1, 0 and −1. Where PBEsol left other forms near the best there, the lowest few were relaxed in r²SCAN too. Last, one in PBEsol began from the best structure of a nearby charge. That stage found no clearly lower state that is counted.", "With r²SCAN, VASP also ran the states that are stable or nearly so in a larger supercell, of 190 atoms whose images lie 13.3 Å apart, but at a charge of +2, a carrier that was held in the first cell didn't stay localised there by our test, which can be too strict. So they all keep the first cell's energies, of which that state's is less sure than usual.", "Only the nearest neighbours are listed, so longer bonds may be left out.", "Every value leaves out spin–orbit coupling, which in r²SCAN hardly changes the host's gap.", "The host was relaxed with its symmetry kept. On a coarser k-mesh that both codes took, VASP's gap with the supercell's PAW files differs from our DFT code's in HSE06 by −0.019 eV (−0.4%), and in DD-RSH-CAM by −0.041 eV (−0.7%). The conduction-band bottom is set by our DFT code's gap, so depths below it from VASP's cells would change by as much against VASP's own.", "DD-RSH-CAM's share of exact exchange comes from the electronic permittivity in r²SCAN, and wasn't made self-consistent. Fitted to the screening in the random-phase approximation on r²SCAN's bands, its inverse range is 1.53 Å⁻¹.", "The search can still miss a lower structure. In 91 settled defects of a random sample, twelve further random starting structures at each charge that they held lowered the least energy at some Fermi level by over 0.1 eV in 11, in r²SCAN's first supercell. The median of those falls was 0.4 eV (17% of the gap), and the largest 1.9 eV. Counting unstable charges too, 27 of 424 states fell by over 0.1 eV. This record's values include no such further random structures.", "To scale any error here, 0.1 eV is 2.2% of this crystal's gap in HSE06. The tests and other runs of ours that the methods' notes cite mostly used earlier builds of the programs."], "on r²SCAN": ["Aligned by the mean electrostatic potential, HSE06's valence-band top lies 0.80 eV below r²SCAN's, and its conduction-band bottom 0.29 eV above r²SCAN's, whose gap is 3.54 eV with the supercell's settings. Unless it is said below, a deep level stays put while those edges move, so its depth changes by that edge's shift.", "At a charge of −1, with two unpaired electrons and 68% of the atoms' spin on one Pd, it has 6 O at 2.12 to 2.22 Å, where Ga had 6 O at 1.93 to 2.07 Å. At a charge of 0, with one unpaired electron and 63% of the atoms' spin on one Pd, it has 6 O at 2.02 to 2.19 Å, where Ga had 6 O at 1.93 to 2.07 Å. At a charge of +1, it has 6 O at 2.00 Å, where Ga had 6 O at 1.93 to 2.07 Å. At a charge of +2, with one unpaired electron and 46% of the atoms' spin on one Pd and two O, it has 6 O at 1.99 Å, where Ga had 6 O at 1.93 to 2.07 Å.", "At a charge of 0 the defect can capture a hole from the valence-band top, which frees 2.97 eV. The atoms then move, by 1.7 amu^½ Å in mass-weighted distance, and give 1.06 eV to phonons, so the emission peaks at 1.90 eV. Of that relaxation, 0.35 eV is the correction for the cell's size, mostly for the ions' polarisation beyond it. The motion and its forces are only those within the cell. By the forces that set off that motion, the phonons' mean energy is 61 meV, and so the Huang–Rhys factor is 17. That makes the band 0.60 eV wide at half its height in the cold, and 0.66 eV at 300 K. The two states' parabolas cross 0.85 eV up, which is the classical barrier to capture without light. Any error in HSE06's gap passes into these energies. Stiff modes rule the phonons' mean energy, so the Huang–Rhys factor is a lower bound. This isn't the light of a transition within Pd's own d or f shells, which wasn't calculated. The hole is taken from its band's edge, though by this method it first traps itself in this crystal, by 0.56 eV, which would lower the zero-phonon line by as much. In our tests of an earlier version of this method in GaN, emission peaks were 0.15 to 0.9 eV too low, or 4 to 26% of its gap.", "At a charge of +1 at least one starting structure didn't settle, or moved atoms too far out for this cell, and is left out. Where Pd has a partly filled d or f shell, its levels are less sure, since r²SCAN misplaces such a shell.", "At a charge of +2, but for the move of the valence-band top to HSE06's, holes are bound hardly more deeply than in the perfect crystal, if at all, and may lie on the host. So that charge isn't counted. Whether a charge more positive than +1 is stable isn't known, since that turns on an energy that this method can't give.", "These numbers aren't settled, and are only for information. With the Fermi level at the valence-band top, the formation energy came out at −0.70 eV at a charge of +3 and −1.91 eV at +2. Counted from the valence-band top, the runs put the level (+2/+1) at 0.44 eV.", "With the Fermi level at the valence-band top, the formation energy is 15.97 eV at a charge of −3. By these runs that charge is never stable, and in a larger cell the defect may not keep it.", "O₂ is taken as no richer than at 1000 K and 1 bar, and all else is at 0 K. With the Fermi level less than 1.47 eV above the valence-band top its energy is below zero, so it would form until it had pushed the Fermi level back.", "HSE06 often makes so wide a gap too narrow, by a few tenths of an eV or, in the widest, by over 2 eV, so levels may lie further from one edge or both than is given, and one just inside the true gap may be missed. The edges' error also passes into the formation energies of charged states, and of those with a shallow or localised carrier.", "The chemical potentials rest on energies at 0 K in r²SCAN, by our DFT code, of the elements, the host and any competing phases, each relaxed within its symmetry and searched for lower magnetic states in small cells. Those phases were picked from lists of known and predicted crystals by earlier calculations and learned potentials' estimates, so one may have been missed. Unmeasured cells that seem to be only the host with a little of the guest weren't counted."], "on HSE06": ["Our DFT code then relaxed the perfect cell and seven of the defect's structures in HSE06, on the same lattice. The perfect cell's atoms hardly moved. The valence-band top and the gap of 4.64 eV are HSE06's by our DFT code for the crystal's own cell, whose atoms were relaxed likewise, but on a k-mesh and with its symmetry kept. That hardly changed the gap.", "The study in r²SCAN has these doubts. At a charge of +2, but for the move of the valence-band top to HSE06's, holes are bound hardly more deeply than in the perfect crystal, if at all, and may lie on the host. So that charge isn't counted. Whether a charge more positive than +1 is stable isn't known, since that turns on an energy that this method can't give. The hybrid started only from its structures, so a level beside a charge of +2 isn't settled here either.", "At each structure's end our DFT code searched for a lower electronic state, with the net spin free. The atoms were held in that search, so it can miss a state that is lower only once they have moved. For the states that count it found none more than 0.03 eV lower.", "As the Fermi level rises through the gap, the defect's charge seems to go from +2 to +1, then 0, then −1. (+2/+1) isn't settled, and came out 0.11 eV above the valence-band top and 4.53 eV below the conduction-band bottom. (+1/0) lies 2.72 eV above the valence-band top and 1.92 eV below the conduction-band bottom. (0/−1) lies 3.20 eV above the valence-band top and 1.44 eV below the conduction-band bottom.", "Counting from the valence-band top, the study from r²SCAN's energies, in the same gap, has (+2/+1) at 0.44 eV; (+1/0) at 2.97 eV; (0/−1) at 3.47 eV. Not all of that study's levels are settled.", "At a charge of −1, with two unpaired electrons and 69% of the atoms' spin on one Pd, it has 6 O at 2.10 to 2.21 Å, where Ga had 6 O at 1.93 to 2.07 Å. At a charge of 0, with one unpaired electron and 61% of the atoms' spin on one Pd, it has 6 O at 1.99 to 2.18 Å, where Ga had 6 O at 1.93 to 2.07 Å. At a charge of +1, it has 6 O at 1.98 Å, where Ga had 6 O at 1.93 to 2.07 Å. At a charge of +2, with one unpaired electron and 66% of the atoms' spin on one O, it has 6 O at 1.92 to 1.98 Å, where Ga had 6 O at 1.93 to 2.07 Å.", "At a charge of +3 it can rearrange, but the best such structure that was found misses being stable by 0.62 eV where it comes nearest: it has 6 O at 1.93 to 2.00 Å, where Ga had 6 O at 1.93 to 2.07 Å, and 2 O atoms have moved 0.7 to 0.8 Å off their sites, and two O have formed a bond of 1.43 Å.", "The defect's own relaxation in HSE06 gained 0.10 eV at +3, 0.31 eV at +2, 0.04 eV at +1, 0.02 eV at 0, 0.01 eV at −1, 0.03 eV at −2 and 0.03 eV at −3.", "At a charge of 0 the defect can capture a hole from the valence-band top, which frees 2.72 eV. The atoms then move, by 1.8 amu^½ Å in mass-weighted distance, and give 1.16 eV to phonons, so the emission peaks at 1.55 eV. Of that relaxation, 0.37 eV is the correction for the cell's size, mostly for the ions' polarisation beyond it. The motion and its forces are only those within the cell. By the forces that set off that motion, the phonons' mean energy is 63 meV, and so the Huang–Rhys factor is 19. That makes the band 0.64 eV wide at half its height in the cold, and 0.70 eV at 300 K. The two states' parabolas cross 0.52 eV up, which is the classical barrier to capture without light. Any error in HSE06's gap passes into these energies. Stiff modes rule the phonons' mean energy, so the Huang–Rhys factor is a lower bound. This isn't the light of a transition within Pd's own d or f shells, which wasn't calculated. This hybrid's light, as it's calculated here, wasn't checked against measurement.", "At a charge of +1 at least one starting structure didn't settle, or moved atoms too far out for this cell, and is left out. Where Pd has a partly filled d or f shell, its levels are less sure, since its starting structures and spins come from semilocal functionals, and a hybrid too can misplace such a shell. That near the valence-band top, and at so high a charge, (+2/+1) may not lie in the gap at all, given the error of the correction for the cell's size.", "HSE06 often makes so wide a gap too narrow, by a few tenths of an eV or, in the widest, by over 2 eV, so levels may lie further from one edge or both than is given, and one just inside the true gap may be missed.", "The search can miss holes that are trapped on separate anions, and the hybrid was given a further start for them only where its notes say so, on one choice of atoms. So a state with several holes may lie lower than any here, by some tenths of an eV or more, which would move or add levels on the valence band's side."], "on DD-RSH-CAM": ["Our DFT code then relaxed the perfect cell and seven of the defect's structures in DD-RSH-CAM, on the same lattice. The perfect cell's atoms moved by up to 0.01 Å, which gained 0.00 eV, and the defect's structures were given the same moves beforehand. The valence-band top and the gap of 5.89 eV are DD-RSH-CAM's by our DFT code for the crystal's own cell, whose atoms were relaxed likewise, but on a k-mesh and with its symmetry kept. That hardly changed the gap. DD-RSH-CAM's share of exact exchange falls from 100% at short range to 25% at long range, which is the inverse of the crystal's electronic permittivity, and is half way between at 0.3 Å.", "The study in r²SCAN has these doubts. At a charge of +2, but for the move of the valence-band top to HSE06's, holes are bound hardly more deeply than in the perfect crystal, if at all, and may lie on the host. So that charge isn't counted. Whether a charge more positive than +1 is stable isn't known, since that turns on an energy that this method can't give. The hybrid started only from its structures, so a level beside a charge of +2 isn't settled here either.", "At a charge of +3, some of the holes are in a bond between the host's own O atoms. In DD-RSH-CAM the lowest such bond that we found in the perfect crystal, calculated likewise, has its own level (+2/0) 1.29 eV above the valence-band top. The defect's state in DD-RSH-CAM lies 1.46 eV higher than it would with such holes in such bonds far away (by that bond's energy in the first supercell), so they are taken as the host's, and that method counts no charge from +3 up. Whether a charge more positive than +2 is stable isn't known.", "At each structure's end our DFT code searched for a lower electronic state, with the net spin free. The atoms were held in that search, so it can miss a state that is lower only once they have moved. For the states that count it found none more than 0.03 eV lower.", "As the Fermi level rises through the gap, the defect's charge seems to go from +3 to +2, then +1, then 0, then −1. (+3/+2) isn't settled, and came out 0.14 eV above the valence-band top and 5.76 eV below the conduction-band bottom. (+2/+1) isn't settled, and came out 1.09 eV above the valence-band top and 4.80 eV below the conduction-band bottom. (+1/0) lies 3.25 eV above the valence-band top and 2.64 eV below the conduction-band bottom. (0/−1) lies 3.59 eV above the valence-band top and 2.30 eV below the conduction-band bottom.", "Counting from the valence-band top, the study from r²SCAN's energies, in HSE06's gap of 4.6 eV, has (+2/+1) at 0.44 eV; (+1/0) at 2.97 eV; (0/−1) at 3.47 eV. That puts (+2/+1) 4.20 eV, (+1/0) 1.67 eV and (0/−1) 1.17 eV below HSE06's conduction-band bottom. Not all of that study's levels are settled.", "At a charge of −1, with two unpaired electrons and 72% of the atoms' spin on one Pd, it has 6 O at 2.12 to 2.20 Å, where Ga had 6 O at 1.93 to 2.07 Å. At a charge of 0, with one unpaired electron and 66% of the atoms' spin on one Pd, it has 6 O at 2.00 to 2.17 Å, where Ga had 6 O at 1.93 to 2.07 Å. At a charge of +1, it has 6 O at 1.98 Å, where Ga had 6 O at 1.93 to 2.07 Å. At a charge of +2, with one unpaired electron and 81% of the atoms' spin on one O, it has 6 O at 1.93 to 1.98 Å, where Ga had 6 O at 1.93 to 2.07 Å. At a charge of +3, it has 6 O at 1.91 to 1.99 Å, where Ga had 6 O at 1.93 to 2.07 Å, and lies 0.3 Å off the site, and 2 O atoms have moved 0.7 to 0.8 Å off their sites, and two O have formed a bond of 1.41 Å.", "The defect's own relaxation in DD-RSH-CAM gained 0.19 eV at +3, 0.64 eV at +2, 0.07 eV at +1, 0.04 eV at 0, 0.02 eV at −1, 0.05 eV at −2 and 0.08 eV at −3.", "At a charge of 0 the defect can capture a hole from the valence-band top, which frees 3.25 eV. The atoms then move, by 1.8 amu^½ Å in mass-weighted distance, and give 1.28 eV to phonons, so the emission peaks at 1.98 eV. Of that relaxation, 0.37 eV is the correction for the cell's size, mostly for the ions' polarisation beyond it. The motion and its forces are only those within the cell. By the forces that set off that motion, the phonons' mean energy is 65 meV, and so the Huang–Rhys factor is 20. That makes the band 0.68 eV wide at half its height in the cold, and 0.73 eV at 300 K. The two states' parabolas cross 0.76 eV up, which is the classical barrier to capture without light. Any error in DD-RSH-CAM's gap passes into these energies. Stiff modes rule the phonons' mean energy, so the Huang–Rhys factor is a lower bound. This isn't the light of a transition within Pd's own d or f shells, which wasn't calculated. This hybrid's light, as it's calculated here, wasn't checked against measurement.", "At a charge of +1 at least one starting structure didn't settle, or moved atoms too far out for this cell, and is left out. Where Pd has a partly filled d or f shell, its levels are less sure, since its starting structures and spins come from semilocal functionals, and a hybrid too can misplace such a shell. That near the valence-band top, and at so high a charge, (+3/+2) may not lie in the gap at all, given the error of the correction for the cell's size.", "In our tests on oxides of Zn, Cd or main-group metals, DD-RSH-CAM's gap was usually wider than the measured one, in nine of them by 0.7 eV on average. So this gap may be too wide, and levels may lie nearer one edge or both than is given.", "The search can miss holes that are trapped on separate anions, and the hybrid was given a further start for them only where its notes say so, on one choice of atoms. So a state with several holes may lie lower than any here, by some tenths of an eV or more, which would move or add levels on the valence band's side."]}, "run_times": ["HSE06 single point, with a search for lower states, in our DFT code, 2 runs (80 atoms): 212 to 339 s each on 8 vCPUs (AMD EPYC, Intel Xeon).", "HSE06 relaxation, with a search for lower states, in our DFT code, 8 runs (80 atoms): 111 to 1,235 s each on 8 vCPUs (AMD EPYC, Intel Xeon).", "HSE06 band edges of the host in our DFT code (10 atoms): 11 s on 16 vCPUs (AMD EPYC).", "HSE06 relaxation of the host's own cell in our DFT code (10 atoms): 19 s on 8 vCPUs (AMD EPYC).", "DD-RSH-CAM single point, with a search for lower states, in our DFT code, 2 runs (80 atoms): 341 to 389 s each on 8 vCPUs (AMD EPYC, Intel Xeon).", "DD-RSH-CAM relaxation, with a search for lower states, in our DFT code, 8 runs (80 atoms): 235 to 3,449 s each on 8 vCPUs (AMD EPYC, Intel Xeon).", "DD-RSH-CAM band edges of the host in our DFT code (10 atoms): 16 s on 16 vCPUs (AMD EPYC).", "DD-RSH-CAM relaxation of the host's own cell in our DFT code (10 atoms): 51 s on 8 vCPUs (AMD EPYC).", "DD-RSH-CAM band edges of the host in our DFT code (10 atoms): 34 s on 8 vCPUs (AMD EPYC).", "HSE06 single point of a reference in our DFT code, 2 runs (1 to 4 atoms): 21 to 37 s each on 8 vCPUs (AMD EPYC).", "r²SCAN single point, with a search for lower states, in our DFT code, 5 runs (80 atoms): 33 to 241 s each on 8 vCPUs (AMD EPYC, Intel Xeon).", "r²SCAN single point of a reference in our DFT code, 2 runs (1 to 4 atoms): 3 to 4 s each on 8 vCPUs (AMD EPYC).", "G₀W₀ of the host in our DFT code (10 atoms): 5 s on 16 vCPUs (AMD EPYC).", "G₀W₀ of a doped supercell in our DFT code (80 atoms): 152 s on 16 vCPUs (Intel Xeon)."]}